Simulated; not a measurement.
{"formula": "MgPtTeO6", "space_group": "P-31c", "property": "band gap", "method": {"name": "HSE06, without phonons or spin–orbit coupling, but for the values that name the coupling", "program": "dft", "known_error": "We have no test on such crystals, and in our tests on nine compounds of Pd, Pt or Ir without moments, none an oxide, fluoride or chloride, HSE06 missed the measured gap by 0.3 eV on average, either way."}, "notes": ["If this gap lies between the filled and the empty d levels of Pt, excitations within that shell can absorb light far below it.", "HSE06's band edges were sought on its k-mesh, at points where the ground state's bands lie at or near their edges, and where its own levels pointed to a narrower gap. So a place that symmetry doesn't fix is usually taken from those bands, and is only rough.", "The change that spin–orbit coupling makes to the gap is from HSE06 made self-consistent with it.", "Coordinates of k are in the reciprocal axes of the conventional cell."], "values": {"band_gap_eV": 4.0, "gap_type": "indirect", "valence_top_at": "near k = (0.53, −0.05, 0.35)", "conduction_bottom_at": "near k = (0.22, 0.22, 0.35)", "least_direct_gap_eV": 4.04, "least_direct_gap_at": "near k = (0.22, 0.22, 0.38)", "band_gap_with_spin_orbit_eV": 3.97, "least_direct_gap_with_spin_orbit_eV": 4.05}, "structure": {"cell": {"a": 5.127, "c": 8.96}, "sites": [["Mg", "2b", 0, 0, 0], ["Pt", "2c", "1/3", "2/3", 0.25], ["Te", "2d", "2/3", "1/3", 0.25], ["O", "12i", 0.0099, 0.354, 0.6326]], "relaxed_in": "r²SCAN", "starting_structure": "a calculated one from the Alexandria database"}, "ground_state": {"method": "r²SCAN", "program": "dft", "energy_above_hull_meV_per_atom": 0, "band_gap_eV": 2.65, "band_gap_with_spin_orbit_eV": 2.66, "magnetic_order": "none"}, "run_times": {"this_property": ["HSE06 single point with band energies, 2 runs (18 atoms): 27 s (48 k-points, bands at 4 k-points) and 27 s (32 k-points, bands at 3 k-points) on 16 vCPUs (AMD EPYC).", "HSE06+SOC single point with band energies (18 atoms, 32 k-points, bands at 3 k-points): 1.7 min on 32 vCPUs (AMD EPYC).", "Together these used 70 vCPU-minutes."]}}